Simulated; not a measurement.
{"formula": "YNiRuB2", "space_group": "I-4m2", "property": "plasma frequency and Fermi velocity", "method": {"name": "r²SCAN", "program": "The DFT code and BoltzTraP2 26.3.1", "known_error": "In our tests on 28 metals, its plasma frequencies missed the measured ones by 13% in the median and were mostly too high, most of all in the magnets Fe and FeSn, at 1.7 and 2.6 times the measured."}, "notes": ["BoltzTraP2 interpolated the bands from 278 irreducible k-points. The sums over the Fermi surface are at 300 K, without spin–orbit coupling. The plasma frequency is Drude's, unscreened. All electrons are taken to have one mean free path λ, which isn't calculated. Correlations that make electrons heavier are left out."], "values": {"plasma_frequency_eV": 4.12, "rms_fermi_velocity_1e5_m_per_s": 5.36, "resistivity_times_mean_free_path_1e-16_ohm_m2": 16.9, "lowest_plasma_frequency_eV": 3.66, "highest_plasma_frequency_eV": 4.91, "resistivity_times_mean_free_path_along_best_axis_1e-16_ohm_m2": 11.5, "resistivity_times_mean_free_path_along_worst_axis_1e-16_ohm_m2": 22.0}, "structure": {"cell": {"a": 3.67, "c": 9.578}, "sites": [["Y", "2a", 0, 0, 0], ["Ni", "2c", 0, 0.5, 0.25], ["Ru", "2d", 0, 0.5, 0.75], ["B", "4e", 0, 0, 0.3527]], "relaxed_in": "r²SCAN", "starting_structure": "a calculated one from the Alexandria database"}, "ground_state": {"method": "r²SCAN", "program": "dft", "energy_above_hull_meV_per_atom": 21, "magnetic_order": "none"}, "notes_on_the_results": {"notes": ["The plasma frequency is 3.66 eV in the ab plane and 4.91 along c, with a root mean square of 4.12. On their own k-mesh, these sums have 0.29 states per eV and atom at the Fermi level.", "The resistivity times λ is 22.0 × 10⁻¹⁶ Ω m² in the ab plane and 11.5 along c, with a harmonic mean of 16.9."]}, "run_times": {"this_property": ["r²SCAN single point with band energies, 3 runs (5 atoms, 800 k-points): from 10 s (bands at 108 k-points) to 20 s (bands at 320 k-points) on 4 vCPUs, summing to 47 s.", "BoltzTraP2, band interpolation and Boltzmann transport, 2 runs (5 atoms, 5 bands): 7 s (108 irreducible k-points) and 7 s (278 irreducible k-points) on 4 vCPUs (AMD EPYC).", "Together these used 4.1 vCPU-minutes."]}}